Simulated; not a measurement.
{"formula": "CaMnIrGe2", "space_group": "I-4m2", "property": "magnetic moments under pressure", "method": {"name": "r²SCAN, from cells of slightly less and more volume with the shape and atoms relaxed, at 0 K", "program": "dft", "known_error": "In our tests of r²SCAN on three strongly magnetic metals, the net moment's fall with pressure was within 12% of the measured one in two of them, but three times too small in YFe₂, and in 29 crystals whose d ln m/d ln V was 1 or more, another meta-GGA found no magnetic order in half, and typically differed by a factor of two in the rest."}, "notes": ["The values leave out spin–orbit coupling.", "The remaining notes are on the crystal's structure and ground state.", "A non-collinear magnetic order, of which none was calculated, may be lower.", "r²SCAN can give a metal moments that are too large, or that the real one lacks, and can choose the wrong order."], "caution": "The crystal's structure or ground state is in some doubt; see the notes after the results.", "values": {"log_moment_slope_with_log_volume": 0.64, "hydrostatic_bulk_modulus_GPa": 102}, "structure": {"cell": {"a": 4.05, "c": 10.919}, "sites": [["Ca", "2a", 0, 0, 0], ["Mn", "2c", 0, 0.5, 0.25], ["Ir", "2d", 0, 0.5, 0.75], ["Ge", "4e", 0, 0, 0.3821]], "relaxed_in": "r²SCAN", "starting_structure": "a calculated one from the Alexandria database"}, "ground_state": {"method": "r²SCAN", "program": "dft", "energy_above_hull_meV_per_atom": 3, "magnetic_order": "antiferromagnetic"}, "notes_on_the_results": {"notes": ["With 2% less and more volume (steps of 0.02 in ln V), and the shape and atoms relaxed, in the same magnetic order, the pressure changes by +2.15 and −1.94 GPa, which is a bulk modulus of 102 GPa. Each 1% of volume changes a by 0.34% and c by 0.32%.", "The integral of the spin density's size, which is 0.85 μB per atom, changes by −1.32% when squeezed and by +1.25% when stretched, so d ln m/d ln V is 0.64.", "The remaining notes are on the crystal's structure and ground state.", "In its magnetic order, a distortion shifts atoms by up to 0.02 Å, which is averaged out in the structure that is given."]}, "run_times": {"this_property": ["r²SCAN relaxation in a fixed cell, 7 runs (10 atoms, 540 k-points, spin-polarised): from 33 s (1 step) to 2.5 min (5 steps) on 16 vCPUs, summing to 8.0 min."]}}